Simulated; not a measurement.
{"formula": "ZnGa2GeN4", "space_group": "I-42m", "property": "electronic permittivity and Born charges", "method": {"name": "HSE06 perturbation theory, with the ions held, on the structure from r²SCAN", "program": "dft", "known_error": "In our tests of HSE06 on 19 crystals without moments, the electronic permittivity was typically 2% from the measured one, and at worst 35% too low."}, "notes": ["The indices and the reflectance, at normal incidence, hold well below the gap and above the vibrations, and the polarisability is by Clausius and Mossotti's relation. A single permittivity is a mean over directions, and the single index and the reflectance follow from the mean electronic permittivity. The principal indices are listed lowest first, and the birefringence is their spread.", "Tensors have x along a and y in the plane of a and b, and a Born tensor is that of the atom at its site's listed position, with a row for each direction of the field.", "The structure's stability wasn't tested in HSE06.", "The remaining notes are on the crystal's structure and ground state.", "The gap in r²SCAN is typically 20 to 30% too narrow, by our tests."], "structure": {"cell": {"a": 4.524, "c": 8.867}, "sites": [["Zn", "2a", 0, 0, 0], ["Ga", "4d", 0, 0.5, 0.25], ["Ge", "2b", 0, 0, 0.5], ["N", "8i", 0.234, 0.234, 0.3748]], "relaxed_in": "r²SCAN", "starting_structure": "a calculated one from the Alexandria database"}, "values": {"electronic_permittivity": 5.2, "refractive_index": 2.28, "principal_refractive_indices": [2.278, 2.278, 2.283], "birefringence": 0.005, "reflectance_below_the_gap": 0.152, "electronic_polarisability_Å3_per_formula_unit": 12.6, "electronic_permittivity_tensor": [[5.19, 0, 0], [0, 5.19, 0], [0, 0, 5.21]], "born_charges_e": [{"site": "Zn", "mean": 1.95, "tensor": [[2.04, 0, 0], [0, 2.04, 0], [0, 0, 1.78]]}, {"site": "Ga", "mean": 2.74, "tensor": [[2.74, 0.13, 0], [-0.13, 2.74, 0], [0, 0, 2.73]]}, {"site": "Ge", "mean": 3.15, "tensor": [[3.04, 0, 0], [0, 3.04, 0], [0, 0, 3.37]]}, {"site": "N", "mean": -2.65, "tensor": [[-2.64, -0.01, 0.22], [-0.01, -2.64, 0.22], [0.17, 0.17, -2.66]]}]}, "ground_state": {"method": "r²SCAN", "program": "dft", "energy_above_hull_meV_per_atom": 6, "magnetic_order": "none"}, "run_times": {"this_property": ["HSE06 single point (8 atoms, 75 k-points): 28 s on 16 vCPUs (AMD EPYC).", "HSE06 DFPT permittivity and Born charges with their ground state, 2 runs (8 atoms): 3.3 min (75 k-points) and 20 min (245 k-points) on 16 vCPUs.", "Together these used 6.5 vCPU-hours."]}}